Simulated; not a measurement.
{"series": "The size of Mg on a site in metals", "what_changes": "the host", "about": "These values are gathered from the members' own records, and the series may have further members that aren't given here. A pair of members is compared in the methods that have both. The methods disagree on it if two put it in opposite orders, each by more than any stated margin, and it's otherwise too close to tell if one is within that margin. Signs are counted likewise. A percentage is null where the mean size is within the margin. Agreement between methods doesn't show that they're right.", "quantities": [{"quantity": "the relaxation volume, in Å³", "methods_and_checks": ["Plane-wave PAW DFT, from supercells' stresses, with each method on its own lattice. On about 4×4×4 k-points the main method (PBEsol, or RPBE in Fe, Co and Ni) missed 63 measured volumes of solutes and vacancies in elemental metals by just over 25% of their mean size on average, with every clear sign right, which narrowly fails a mark that was set beforehand. It was worst in iron and for both vacancies that were checked, whose contractions came out about twice the measured ones. No compound was checked. The series' departures from straight lines depend on the k-mesh, and are unsure."], "members": [{"member": "bcc Fe", "RPBE": 6.9, "PBEsol": 3.4}, {"member": "bcc Mo", "PBEsol": 0.7, "r²SCAN": 0.7, "RPBE": 1.1}, {"member": "bcc Nb", "PBEsol": 1.7, "r²SCAN": 1.9, "RPBE": 2.2}, {"member": "bcc Ta", "PBEsol": 1.5, "r²SCAN": 1.6, "RPBE": 1.9}, {"member": "bcc W", "PBEsol": 0.3, "r²SCAN": 0.3}, {"member": "fcc Ag", "note": "In this host even 6×6×6 k-points leave a solute's relaxation volume somewhat uncertain."}, {"member": "fcc Al", "PBEsol": 4.9, "r²SCAN": 5.3, "RPBE": 5.4}, {"member": "fcc Au", "r²SCAN": -0.9, "RPBE": -0.7}, {"member": "fcc Co", "RPBE": 5.6, "PBEsol": 4.7}, {"member": "fcc Cu", "PBEsol": 5.4, "r²SCAN": 5.4, "RPBE": 6.0}, {"member": "fcc Ir", "PBEsol": 0.7, "RPBE": 1.0}, {"member": "fcc Ni", "RPBE": 4.9, "PBEsol": 4.3}, {"member": "fcc Pt", "PBEsol": -0.3, "RPBE": -0.2}, {"member": "fcc Rh", "PBEsol": 1.7, "r²SCAN": 1.6, "RPBE": 2.1}, {"member": "hcp Co", "RPBE": 5.2, "PBEsol": 4.5}, {"member": "hcp Ru", "PBEsol": 2.4, "r²SCAN": 2.4, "RPBE": 2.8}, {"member": "hcp Ti", "PBEsol": 2.8, "r²SCAN": 2.7, "RPBE": 2.9}]}]}